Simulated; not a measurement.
{"material": "amorphous Zn₀.₈La₀.₂O₁.₁ on monolayer MoSe₂", "family": "amorphous insulators on monolayer channels", "design": {"channel": "MoSe2", "host": "Zn", "guest": "La", "share": 0.2, "nitrogen": 0}, "what": "one periodic stack of amorphous Zn₀.₈La₀.₂O₁.₁ and monolayer MoSe₂, with two interfaces", "formula": "La14Mo12Zn56H8O81Se24", "method": "A stack is periodic, with one perfect trigonal prismatic sheet of 12 formula units between the two faces of a film of the insulator. The film was melted and quenched alone by the learned potential PET-MAD, with every mass set to 25 u, and four hydrogens on each face, which extra anions balance (two H₂O in an oxide). Restraints kept it within 21 Å, the anions apart, and each hydrogen on an anion near its face. That potential, with D3's dispersion, laid the sheet on the film and set the stack's height. Then r²SCAN+rVV10 relaxed its atoms for up to about eight steps at Γ, and r²SCAN at one other k-point lined up the sheet and the film's middle by the potentials at their atoms. The insulator's edges are medians over 6 cells of the glass alone, which PET-MAD quenched and r²SCAN relaxed. They are from PBE0 with 1/ε∞ of exact exchange, in one snapshot of PET-MAD's zero-point and 300 K vibrations. The sheet is cut from the 2H crystal, as r²SCAN+rVV10 relaxes that. Its edges are the free sheet's in HSE06, each moved as spin–orbit coupling moves r²SCAN's. The code is our DFT code, but for the crystal, the spin–orbit shifts and the glass's ε∞, which are VASP's.", "check_against_measurements": {"summary": "This method failed its check, against 20 barriers for holes by photoemission on MoS₂ and WS₂ of one or more layers. A change of insulator was 1.31 eV off (root mean square), where 0.5 was allowed and predicting no change gives 1.28. The values were 1.0 eV off, and the worst, one each of TiO₂ and ZnO, 2.5 eV. Three changes of channel on silica were 0.95 eV off, against 0.57. Six conduction edges by internal photoemission were from 0.4 eV too low to 1.4 eV too high. These figures are from before hydrogen was tethered to the anions in the melt. The channel's gap, which the barrier for electrons subtracts, is unchecked, as are the density, the permittivity and the bonds.", "properties": {}}, "caveats": ["The barriers rest on the dipoles of the film's faces, which the potential and the assumed amount of hydrogen set, and the standard errors leave that out. The potential feels no long-range field, and nothing keeps a film unpolarised. So a stack's barriers are for the film's middle, between faces whose own can differ by 2 eV. An insulator that is grown on a sheet may meet it quite differently, and its screening of the sheet's gap isn't included.", "A stack has a gap if r²SCAN gives it over 0.3 eV at its one k-point. The others are averaged in, and the mean is unsound if they are the majority.", "By our own rule, a cell is partly crystallised if its cations' strongest Bragg peak is over half a perfect crystal's. Glassy ones have 0.15 to 0.4 of it, and some lie between.", "The hybrid's gaps of these glasses can miss those of real films by about 2 eV either way. Silica's is 9.9 eV against a measured 8.9 (Afanas'ev and Stesmans, 2000).", "The quick quench leaves defects in some films, such as molecules of water, or silicon with under four anions."], "this_stack": {"electron_barrier_ev": 1.292, "hole_barrier_ev": 0.547, "r2scan_gap_at_one_k_point_ev": 1.341}, "mean_of_all_stacks": {"electron_barrier_ev": 1.01, "hole_barrier_ev": 0.829, "percent_with_a_gap": 100.0}, "partly_crystallised": false, "strongest_bragg_peak_of_the_cations": 0.145, "closest_pair_across_without_hydrogen": {"atoms": "Se–Zn", "angstrom": 2.62}, "hydrogens_on_no_anion": 0, "oxygens_with_two_or_more_hydrogens": 0, "quench_ps": 16.5, "structure_from_learned_potential": {"lattice_angstrom": [[11.46, 0.0, 0.0], [-5.73, 9.924, 0.0], [0.0, 0.0, 26.167]], "sites_fractional": [["Mo", 0.1822, 0.6366, 0.073], ["Se", 0.8494, 0.3016, 0.0096], ["Se", 0.8489, 0.3027, 0.1366], ["Mo", 0.3498, 0.9689, 0.0721], ["Se", 0.0157, 0.6358, 0.0095], ["Se", 0.0151, 0.6338, 0.137], ["Mo", 0.1817, 0.1361, 0.0728], ["Se", 0.8488, 0.803, 0.0123], ["Se", 0.8469, 0.8009, 0.137], ["Mo", 0.3494, 0.4711, 0.0723], ["Se", 0.0142, 0.1352, 0.0099], ["Se", 0.0164, 0.1367, 0.137], ["Mo", 0.5155, 0.8036, 0.0731], ["Se", 0.181, 0.469, 0.0095], ["Se", 0.1836, 0.4706, 0.1357], ["Mo", 0.5159, 0.3018, 0.0716], ["Se", 0.1794, 0.9657, 0.0109], ["Se", 0.1836, 0.969, 0.1353], ["Mo", 0.6801, 0.6347, 0.0729], ["Se", 0.3467, 0.3019, 0.0089], ["Se", 0.3517, 0.3054, 0.1342], ["Mo", 0.8486, 0.9707, 0.074], ["Se", 0.5155, 0.6375, 0.0093], ["Se", 0.5145, 0.6363, 0.1363], ["Mo", 0.6833, 0.1363, 0.0733], ["Se", 0.3494, 0.802, 0.0091], ["Se", 0.3488, 0.8048, 0.1354], ["Mo", 0.85, 0.4681, 0.0729], ["Se", 0.5167, 0.1337, 0.0092], ["Se", 0.515, 0.1363, 0.1356], ["Mo", 0.0147, 0.7994, 0.0742], ["Se", 0.6842, 0.4692, 0.0095], ["Se", 0.682, 0.4683, 0.1352], ["Mo", 0.0151, 0.3023, 0.0733], ["Se", 0.6834, 0.97, 0.01], ["Se", 0.6812, 0.9697, 0.1372], ["Zn", 0.2785, 0.6366, 0.6116], ["Zn", 0.6831, 0.9217, 0.4459], ["Zn", 0.4201, 0.6072, 0.4335], ["O", 0.3099, 0.7065, 0.2394], ["O", 0.7562, 0.9978, 0.7965], ["Zn", 0.0218, 0.4456, 0.6449], ["O", 0.5053, 0.2711, 0.8997], ["O", 0.7738, 0.7282, 0.5728], ["O", 0.6036, 0.9219, 0.3112], ["Zn", 0.631, 0.0475, 0.7637], ["O", 0.2271, 0.6272, 0.8082], ["Zn", 0.5165, 0.4302, 0.5208], ["O", 0.9892, 0.28, 0.3648], ["La", 0.5336, 0.0065, 0.6232], ["O", 0.7601, 0.8256, 0.4058], ["O", 0.5118, 0.4062, 0.8011], ["O", 0.517, 0.1934, 0.684], ["Zn", 0.7311, 0.9954, 0.8715], ["Zn", 0.6733, 0.4464, 0.9031], ["Zn", 0.7062, 0.4814, 0.304], ["La", 0.0607, 0.5249, 0.4948], ["O", 0.8229, 0.82, 0.6807], ["O", 0.4178, 0.638, 0.3582], ["O", 0.9563, 0.3153, 0.7988], ["Zn", 0.2415, 0.5157, 0.244], ["Zn", 0.3698, 0.4571, 0.6507], ["O", 0.1916, 0.0593, 0.7088], ["Zn", 0.9945, 0.0539, 0.4973], ["O", 0.5317, 0.8461, 0.8823], ["O", 0.3273, 0.3227, 0.3806], ["Zn", 0.8992, 0.2219, 0.4365], ["O", 0.3345, 0.9989, 0.4917], ["La", 0.2354, 0.758, 0.7408], ["O", 0.4056, 0.9945, 0.2819], ["O", 0.8809, 0.6163, 0.4207], ["Zn", 0.5262, 0.4259, 0.4061], ["O", 0.214, 0.4946, 0.4312], ["O", 0.1112, 0.0856, 0.5569], ["Zn", 0.6168, 0.6039, 0.8303], ["Zn", 0.9426, 0.1335, 0.7825], ["O", 0.8427, 0.9482, 0.9079], ["Zn", 0.1587, 0.3179, 0.4019], ["Zn", 0.0059, 0.8641, 0.2965], ["O", 0.1823, 0.733, 0.4461], ["Zn", 0.8143, 0.2947, 0.847], ["Zn", 0.7698, 0.3977, 0.5726], ["Zn", 0.7416, 0.8882, 0.5716], ["O", 0.27, 0.8356, 0.8892], ["Zn", 0.4485, 0.842, 0.2733], ["O", 0.5917, 0.5276, 0.3421], ["Zn", 0.447, 0.7268, 0.5301], ["O", 0.0012, 0.2491, 0.5048], ["Zn", 0.1566, 0.4377, 0.8102], ["La", 0.6679, 0.7619, 0.3271], ["O", 0.8055, 0.465, 0.8529], ["O", 0.6481, 0.9948, 0.6949], ["O", 0.6208, 0.1962, 0.7945], ["O", 0.6445, 0.5962, 0.9014], ["O", 0.6833, 0.1901, 0.5659], ["O", 0.2689, 0.5836, 0.5402], ["Zn", 0.9416, 0.3761, 0.309], ["Zn", 0.0524, 0.7316, 0.3935], ["O", 0.0656, 0.4835, 0.2597], ["O", 0.1168, 0.9172, 0.3621], ["O", 0.5329, 0.5731, 0.6867], ["Zn", 0.1758, 0.2306, 0.7147], ["La", 0.302, 0.2586, 0.8472], ["Zn", 0.9257, 0.4008, 0.7409], ["O", 0.575, 0.3449, 0.2532], ["Zn", 0.1288, 0.6738, 0.2632], ["Zn", 0.1454, 0.8903, 0.9066], ["O", 0.7049, 0.091, 0.4214], ["O", 0.4864, 0.7973, 0.4611], ["O", 0.3183, 0.7928, 0.6473], ["Zn", 0.6357, 0.5898, 0.6196], ["O", 0.2004, 0.4569, 0.6358], ["Zn", 0.2689, 0.9828, 0.2378], ["Zn", 0.913, 0.6854, 0.5917], ["La", 0.6153, 0.2035, 0.4814], ["Zn", 0.7895, 0.4303, 0.4039], ["Zn", 0.9618, 0.9426, 0.3965], ["Zn", 0.4399, 0.4873, 0.7514], ["Zn", 0.196, 0.8338, 0.6088], ["O", 0.3315, 0.0848, 0.8047], ["O", 0.9105, 0.9539, 0.3184], ["O", 0.3539, 0.2592, 0.5025], ["O", 0.2523, 0.3639, 0.7667], ["O", 0.1939, 0.0746, 0.9044], ["Zn", 0.3726, 0.8748, 0.4454], ["La", 0.6715, 0.8102, 0.7354], ["O", 0.4625, 0.4915, 0.5808], ["Zn", 0.1403, 0.9825, 0.7776], ["Zn", 0.4592, 0.1606, 0.753], ["O", 0.8263, 0.1808, 0.2816], ["Zn", 0.24, 0.6165, 0.3749], ["O", 0.4099, 0.004, 0.3911], ["Zn", 0.6693, 0.3931, 0.796], ["O", 0.7993, 0.9297, 0.5013], ["Zn", 0.3389, 0.1481, 0.6578], ["O", 0.0532, 0.5663, 0.7035], ["O", 0.2613, 0.261, 0.6426], ["O", 0.4496, 0.9016, 0.7855], ["O", 0.8544, 0.0673, 0.6046], ["O", 0.578, 0.2916, 0.4083], ["Zn", 0.0144, 0.0203, 0.881], ["O", 0.7836, 0.3789, 0.3324], ["Zn", 0.1412, 0.8438, 0.4953], ["La", 0.2167, 0.3318, 0.5561], ["O", 0.7771, 0.6911, 0.7873], ["O", 0.5558, 0.8393, 0.5817], ["O", 0.9801, 0.1307, 0.7091], ["La", 0.8878, 0.668, 0.712], ["Zn", 0.3958, 0.4684, 0.3298], ["Zn", 0.7951, 0.7657, 0.913], ["La", 0.0135, 0.9969, 0.6424], ["O", 0.0708, 0.0891, 0.8126], ["Zn", 0.2781, 0.9011, 0.3385], ["O", 0.6831, 0.43, 0.5156], ["Zn", 0.8703, 0.2139, 0.5606], ["O", 0.0635, 0.7861, 0.7775], ["O", 0.5037, 0.6531, 0.7923], ["O", 0.1952, 0.3798, 0.8764], ["O", 0.0702, 0.7164, 0.5509], ["O", 0.7611, 0.5101, 0.6297], ["O", 0.0197, 0.8913, 0.4648], ["Zn", 0.9145, 0.6781, 0.8299], ["O", 0.5402, 0.5506, 0.4604], ["La", 0.2763, 0.1163, 0.4218], ["Zn", 0.2858, 0.0953, 0.5441], ["Zn", 0.832, 0.1263, 0.6727], ["O", 0.7793, 0.445, 0.7383], ["Zn", 0.9273, 0.1211, 0.325], ["La", 0.477, 0.0418, 0.8637], ["La", 0.7865, 0.7041, 0.4778], ["O", 0.1015, 0.822, 0.2481], ["O", 0.962, 0.775, 0.8923], ["La", 0.6101, 0.123, 0.3394], ["O", 0.1632, 0.7032, 0.34], ["Zn", 0.4023, 0.3244, 0.2367], ["O", 0.0687, 0.1275, 0.4253], ["O", 0.705, 0.1438, 0.8874], ["O", 0.8467, 0.2992, 0.6744], ["O", 0.9519, 0.4182, 0.5752], ["O", 0.3317, 0.0282, 0.6032], ["Zn", 0.4152, 0.7362, 0.8255], ["O", 0.0388, 0.8017, 0.6453], ["O", 0.3565, 0.4508, 0.259], ["O", 0.8215, 0.6771, 0.2814], ["Zn", 0.6999, 0.344, 0.6761], ["O", 0.2525, 0.142, 0.2431], ["O", 0.8509, 0.3566, 0.4576], ["H", 0.8177, 0.1561, 0.2461], ["H", 0.8488, 0.6781, 0.2465], ["H", 0.6189, 0.3359, 0.2233], ["H", 0.1784, 0.1338, 0.2229], ["H", 0.1727, 0.4109, 0.9069], ["H", 0.4687, 0.2481, 0.9339], ["H", 0.2246, 0.7487, 0.8722], ["H", 0.5158, 0.7993, 0.9143]]}, "structure_after_r2scan": {"lattice_angstrom": [[11.46, 0.0, 0.0], [-5.73, 9.924, 0.0], [0.0, 0.0, 26.167]], "sites_fractional": [["Mo", 0.2416, 0.6636, 0.0752], ["Se", 0.9082, 0.3274, 0.0108], ["Se", 0.9086, 0.3291, 0.1389], ["Mo", 0.411, 0.9953, 0.0752], ["Se", 0.075, 0.6614, 0.0108], ["Se", 0.0742, 0.6605, 0.1389], ["Mo", 0.2394, 0.1611, 0.0753], ["Se", 0.9074, 0.8282, 0.0125], ["Se", 0.9074, 0.8273, 0.1387], ["Mo", 0.4089, 0.4973, 0.0757], ["Se", 0.0738, 0.1606, 0.0111], ["Se", 0.0733, 0.1616, 0.1389], ["Mo", 0.5756, 0.8291, 0.0758], ["Se", 0.2416, 0.4962, 0.0119], ["Se", 0.24, 0.4958, 0.138], ["Mo", 0.5744, 0.3273, 0.0751], ["Se", 0.2423, 0.9944, 0.0125], ["Se", 0.2424, 0.9934, 0.1374], ["Mo", 0.7396, 0.6609, 0.0751], ["Se", 0.4059, 0.329, 0.0126], ["Se", 0.4076, 0.3285, 0.1381], ["Mo", 0.9077, 0.9954, 0.0753], ["Se", 0.574, 0.663, 0.0117], ["Se", 0.5753, 0.6624, 0.1397], ["Mo", 0.7424, 0.1626, 0.0753], ["Se", 0.4098, 0.8288, 0.0115], ["Se", 0.4092, 0.8293, 0.139], ["Mo", 0.9091, 0.4946, 0.0747], ["Se", 0.5762, 0.1612, 0.0114], ["Se", 0.5761, 0.162, 0.1391], ["Mo", 0.0737, 0.8255, 0.0753], ["Se", 0.7405, 0.4935, 0.0112], ["Se", 0.7422, 0.4947, 0.1384], ["Mo", 0.0736, 0.3273, 0.075], ["Se", 0.7416, 0.9958, 0.0117], ["Se", 0.7422, 0.9962, 0.1394], ["Zn", 0.2702, 0.6305, 0.6118], ["Zn", 0.6675, 0.9224, 0.4445], ["Zn", 0.4045, 0.6048, 0.4319], ["O", 0.287, 0.7027, 0.2354], ["O", 0.7494, 0.9924, 0.7974], ["Zn", 0.0099, 0.4406, 0.6439], ["O", 0.4977, 0.2617, 0.9005], ["O", 0.7631, 0.7254, 0.5712], ["O", 0.5821, 0.9166, 0.3075], ["Zn", 0.6245, 0.0414, 0.7631], ["O", 0.2208, 0.6196, 0.8103], ["Zn", 0.5017, 0.4264, 0.52], ["O", 0.9761, 0.2801, 0.363], ["La", 0.5228, 0.0002, 0.6231], ["O", 0.743, 0.8267, 0.4038], ["O", 0.5043, 0.4021, 0.8033], ["O", 0.5064, 0.1855, 0.6842], ["Zn", 0.7255, 0.987, 0.8721], ["Zn", 0.6653, 0.437, 0.9007], ["Zn", 0.6907, 0.4793, 0.305], ["La", 0.0505, 0.5201, 0.4952], ["O", 0.8111, 0.8111, 0.6803], ["O", 0.3965, 0.6367, 0.357], ["O", 0.9492, 0.3089, 0.7982], ["Zn", 0.2214, 0.5123, 0.2448], ["Zn", 0.3597, 0.4509, 0.6497], ["O", 0.1843, 0.0556, 0.7088], ["Zn", 0.9793, 0.0497, 0.4957], ["O", 0.5272, 0.8394, 0.8833], ["O", 0.3113, 0.3193, 0.3795], ["Zn", 0.8851, 0.2223, 0.4352], ["O", 0.3173, 0.9949, 0.4888], ["La", 0.2254, 0.7458, 0.7413], ["O", 0.3823, 0.9884, 0.2789], ["O", 0.8535, 0.6161, 0.4144], ["Zn", 0.51, 0.4237, 0.4048], ["O", 0.1999, 0.4908, 0.431], ["O", 0.0965, 0.0784, 0.5554], ["Zn", 0.61, 0.5968, 0.8315], ["Zn", 0.936, 0.1273, 0.7819], ["O", 0.8363, 0.9394, 0.9108], ["Zn", 0.1426, 0.3137, 0.4019], ["Zn", 0.9813, 0.8536, 0.2949], ["O", 0.1638, 0.7257, 0.4419], ["Zn", 0.8062, 0.2848, 0.8459], ["Zn", 0.7569, 0.3942, 0.5719], ["Zn", 0.7298, 0.8855, 0.5706], ["O", 0.2651, 0.8299, 0.8928], ["Zn", 0.4245, 0.8369, 0.2713], ["O", 0.571, 0.5246, 0.3402], ["Zn", 0.4348, 0.7213, 0.5284], ["O", 0.9881, 0.2463, 0.5036], ["Zn", 0.1485, 0.4297, 0.8101], ["La", 0.6484, 0.7606, 0.3259], ["O", 0.798, 0.4555, 0.8518], ["O", 0.6389, 0.9866, 0.6947], ["O", 0.6117, 0.1879, 0.7945], ["O", 0.6394, 0.5884, 0.9037], ["O", 0.6699, 0.1846, 0.5647], ["O", 0.2571, 0.5782, 0.5402], ["Zn", 0.9238, 0.3705, 0.3064], ["Zn", 0.0307, 0.7237, 0.3908], ["O", 0.0422, 0.4765, 0.2546], ["O", 0.0956, 0.9091, 0.359], ["O", 0.5204, 0.5671, 0.6869], ["Zn", 0.1681, 0.2265, 0.7132], ["La", 0.2939, 0.251, 0.8458], ["Zn", 0.9144, 0.3924, 0.7407], ["O", 0.5529, 0.3302, 0.2583], ["Zn", 0.1052, 0.6678, 0.2607], ["Zn", 0.1376, 0.886, 0.9015], ["O", 0.6898, 0.0916, 0.419], ["O", 0.4702, 0.795, 0.4596], ["O", 0.3067, 0.7859, 0.648], ["Zn", 0.6252, 0.5872, 0.6185], ["O", 0.1879, 0.449, 0.6354], ["Zn", 0.2417, 0.9744, 0.2373], ["Zn", 0.9018, 0.6816, 0.5897], ["La", 0.6004, 0.2024, 0.481], ["Zn", 0.7737, 0.4275, 0.403], ["Zn", 0.945, 0.9372, 0.3944], ["Zn", 0.4327, 0.4819, 0.7518], ["Zn", 0.1855, 0.8266, 0.6079], ["O", 0.3224, 0.0772, 0.8057], ["O", 0.8911, 0.9499, 0.3155], ["O", 0.3387, 0.255, 0.5014], ["O", 0.2444, 0.356, 0.7667], ["O", 0.1846, 0.0687, 0.9078], ["Zn", 0.3556, 0.871, 0.4437], ["La", 0.6646, 0.8033, 0.7365], ["O", 0.4511, 0.4894, 0.5803], ["Zn", 0.1308, 0.9759, 0.7768], ["Zn", 0.447, 0.146, 0.7524], ["O", 0.8055, 0.1728, 0.2824], ["Zn", 0.2184, 0.6145, 0.376], ["O", 0.3892, 0.9985, 0.3884], ["Zn", 0.6582, 0.383, 0.7952], ["O", 0.7832, 0.9283, 0.4997], ["Zn", 0.3298, 0.1416, 0.6565], ["O", 0.0428, 0.5593, 0.7037], ["O", 0.2506, 0.2537, 0.6413], ["O", 0.4419, 0.8965, 0.7866], ["O", 0.8454, 0.0632, 0.6038], ["O", 0.5603, 0.2873, 0.4071], ["Zn", 0.0085, 0.0226, 0.8833], ["O", 0.768, 0.3755, 0.3313], ["Zn", 0.1235, 0.8373, 0.4926], ["La", 0.2023, 0.3247, 0.5555], ["O", 0.7712, 0.6856, 0.7885], ["O", 0.5426, 0.8341, 0.5804], ["O", 0.9717, 0.1244, 0.7089], ["La", 0.8798, 0.6609, 0.7108], ["Zn", 0.3755, 0.4673, 0.33], ["Zn", 0.7936, 0.7581, 0.9111], ["La", 0.0035, 0.991, 0.6413], ["O", 0.0619, 0.0808, 0.8139], ["Zn", 0.2573, 0.8944, 0.3366], ["O", 0.6683, 0.4256, 0.5148], ["Zn", 0.8565, 0.2086, 0.5597], ["O", 0.0565, 0.78, 0.7772], ["O", 0.4971, 0.6469, 0.7937], ["O", 0.1837, 0.3677, 0.877], ["O", 0.0595, 0.7121, 0.549], ["O", 0.7486, 0.5053, 0.6294], ["O", 0.0033, 0.8877, 0.4627], ["Zn", 0.9084, 0.6675, 0.8291], ["O", 0.5246, 0.5485, 0.4593], ["La", 0.2602, 0.1124, 0.4202], ["Zn", 0.2719, 0.0887, 0.543], ["Zn", 0.8234, 0.1204, 0.6723], ["O", 0.7686, 0.4378, 0.7378], ["Zn", 0.9108, 0.117, 0.3263], ["La", 0.4718, 0.0351, 0.8638], ["La", 0.7681, 0.7027, 0.476], ["O", 0.0731, 0.8131, 0.2434], ["O", 0.9557, 0.7559, 0.8938], ["La", 0.5909, 0.1199, 0.3387], ["O", 0.1416, 0.6955, 0.3364], ["Zn", 0.3837, 0.3168, 0.2435], ["O", 0.0505, 0.1223, 0.4228], ["O", 0.7004, 0.1368, 0.8888], ["O", 0.8368, 0.2931, 0.6744], ["O", 0.9379, 0.4128, 0.5746], ["O", 0.3217, 0.0215, 0.6015], ["Zn", 0.4094, 0.7313, 0.8264], ["O", 0.027, 0.7951, 0.6436], ["O", 0.3368, 0.4467, 0.2582], ["O", 0.7995, 0.6705, 0.2784], ["Zn", 0.6895, 0.3378, 0.6753], ["O", 0.2312, 0.137, 0.2464], ["O", 0.839, 0.3583, 0.4564], ["H", 0.7855, 0.1316, 0.2491], ["H", 0.8286, 0.6703, 0.2438], ["H", 0.5871, 0.2982, 0.2314], ["H", 0.1484, 0.133, 0.2364], ["H", 0.1701, 0.4125, 0.9054], ["H", 0.4548, 0.2404, 0.9337], ["H", 0.2228, 0.7435, 0.8752], ["H", 0.5096, 0.7945, 0.9159]]}, "definitions": "The barrier for holes is the channel's valence edge less the insulator's, and that for electrons is the insulator's conduction edge less the channel's. By our own rule, the glass's valence edge passes over one filled level for every 20 anions, which in oxides usually puts it 0.2 to 0.7 eV under the highest, and with nitrogen can put it further. Its conduction edge passes over up to as many empty levels that are spread over fewer than ten atoms.", "run_times": ["r²SCAN and HSE06 on the channel in our DFT code, 2 runs (3 to 12 atoms): 10 to 58 s each on 16 vCPUs (AMD EPYC).", "melt, quench and vibrations of the glass with PET-MAD, 6 runs (126 atoms): 1,980 to 3,028 s each on 4 vCPUs (AMD EPYC).", "r²SCAN relaxation of the glass in our DFT code, 6 runs (126 atoms): 146 to 790 s each on 16 vCPUs (AMD EPYC).", "levels of the glass in our DFT code, once with HSE06 and twice with dielectric-dependent PBE0, 6 runs (126 atoms): 514 to 876 s each on 16 vCPUs (AMD EPYC).", "melt and quench of the film with PET-MAD, 16 runs (159 atoms): 1,170 to 3,720 s each on 4 vCPUs (AMD EPYC, Intel Xeon).", "relaxation of the sheet on the film with PET-MAD and D3, 16 runs (195 atoms): 300 to 738 s each on 4 vCPUs (AMD EPYC, Intel Xeon).", "r²SCAN+rVV10 relaxation of the stack in our DFT code, 16 runs (195 atoms): 84 to 333 s each on 16 vCPUs (AMD EPYC, Intel Xeon)."]}